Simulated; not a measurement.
{"formula": "C7H4AgBrO3", "space_group": "P2_1/c", "property": "spin–orbit splittings at the band edges", "method": {"name": "r²SCAN with spin–orbit coupling", "program": "dft", "known_error": "In our tests on 11 semiconductors with no atom heavier than tellurium, r²SCAN's split-off energies were typically 5% under the measured ones (in Carrier and Wei, arXiv:cond-mat/0403409), while its gaps are usually too narrow, and its spin splittings have had only one test against measurement (Sakano et al., arXiv:1205.3005)."}, "notes": ["The bands, and so the gap, were made self-consistent with spin–orbit coupling, with no atom moved.", "The crystal has an inversion, which with time reversal keeps every level twofold, so no band's spins are split.", "Coordinates of k are in the reciprocal axes of the conventional cell.", "The remaining notes are on the crystal's structure and ground state.", "r²SCAN+rVV10 puts Cu's and Ag's filled d levels too high, so such a compound's gap is typically 0.6 to 1.1 eV too narrow, and can close."], "values": {"r²SCAN_gap_without_the_coupling_eV": 2.73, "r²SCAN_gap_with_the_coupling_eV": 2.71, "valence_top_at": "zone-boundary point k = (0, 0.5, 0.5)", "conduction_bottom_at": "near k = (0.5, 0, −0.37)", "valence_spin_splitting_meV": 0, "valence_spin_splitting_coefficient_α_eV_Å": 0, "conduction_spin_splitting_meV": 0, "conduction_spin_splitting_coefficient_α_eV_Å": 0}, "structure": {"cell": {"a": 6.919, "b": 8.201, "c": 14.263, "beta": 116.02}, "sites": [["Ag", "4e", 0.0605, 0.029, 0.105], ["H", "4e", 0.0867, 0.1668, 0.3144], ["H", "4e", 0.2375, 0.7411, 0.7944], ["H", "4e", 0.3305, 0.5238, 0.1353], ["H", "4e", 0.3908, 0.5831, 0.4499], ["C", "4e", 0.1572, 0.196, 0.4843], ["C", "4e", 0.193, 0.536, 0.8762], ["C", "4e", 0.2205, 0.0264, 0.4733], ["C", "4e", 0.2535, 0.696, 0.8689], ["C", "4e", 0.3099, 0.5733, 0.0613], ["C", "4e", 0.3404, 0.7057, 0.4568], ["C", "4e", 0.3698, 0.7308, 0.0527], ["O", "4e", 0.0799, 0.217, 0.901], ["O", "4e", 0.1112, 0.0571, 0.2898], ["O", "4e", 0.1822, 0.2423, 0.5723], ["Br", "4e", 0.498, 0.6396, 0.6756]], "relaxed_in": "r²SCAN+rVV10", "starting_structure": "a measured one from the Crystallography Open Database"}, "ground_state": {"method": "r²SCAN+rVV10", "program": "dft", "energy_above_hull_meV_per_atom": 262, "magnetic_order": "none"}, "notes_on_the_results": {"notes": ["Without the coupling, neither edge is a threefold level that lies clear of the other bands, so no split-off energy is given.", "The remaining notes are on the crystal's structure and ground state.", "Its volume ends 6% smaller than in the measured structure from which it began. The calculation leaves out thermal and zero-point expansion."]}, "run_times": {"this_property": ["r²SCAN single point, 2 runs (64 atoms): 11 s (18 k-points) and 22 s (75 k-points) on 16 vCPUs.", "r²SCAN single point with band energies, 2 runs (64 atoms, 18 k-points): 25 s (bands at 44 k-points) and 25 s (bands at 42 k-points) on 16 vCPUs (AMD EPYC).", "r²SCAN+SOC single point with band energies (64 atoms, 18 k-points, with a search for the band edges over many further k-points): 53 s on 16 vCPUs (AMD EPYC).", "Together these used 36 vCPU-minutes."]}}